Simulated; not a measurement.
{"defect": "a vacancy of O", "place": "1.5 Å into the amorphous SiO₂ from interface 1, GaN(1-100) under SiO₂", "stack": "SiO₂ on GaN(1-100)", "series": ["the O vacancy in a stack of SiO₂ on GaN(1-100), by its depth at interface 1, GaN(1-100) under SiO₂"], "model": "The clean cell has 269 atoms and is 12.7 × 10.4 Å in the plane. It repeats 13 Å of GaN and 12 Å of amorphous SiO₂, with no vacuum. In the plane the GaN has r²SCAN's lattice constant (a = 3.184 Å). The film is one small, fully bonded network of about 2.2 g/cm³, which stands in for the glass. Each face has seven Ga–O and seven N–Si bonds to the film. The cell is one of 48 networks that were annealed by switching bonds under a model of springs, with four H atoms on chosen sorts of site. The learned potential PET-MAD relaxed the lowest, and r²SCAN chose among eight for a low energy, a clean gap, a small field in the channel and a usual density. The cell was aged until 47 anneals and pushes with PET-MAD proposed nothing that r²SCAN put 0.01 eV lower. r²SCAN then relaxed its atoms and its period. A real interface has many local structures, and this is only one.", "method": "Plane-wave PAW DFT in our DFT code, with waves that fade out about a cutoff of 510 eV and end at 561, the one k-point (¼, ¼, ¼) and 0.01 eV of Gaussian smearing. The meta-GGA r²SCAN and the screened hybrid HSE06 each relaxed all the atoms, at a fixed lattice. The learned potential PET-MAD, which knows no charge, relaxed 48 starts near this site and proposed 14 forms. Rough neutral single points, and then the relaxed states' orbitals, suggested which charges could be stable with the Fermi level between about -0.9 and 4.8 eV on HSE06's scale below. No charge past ±4 was tried, nor past ±2 in a cell that differs from the clean one only by an O atom or an added H. r²SCAN relaxed the likeliest forms, and some that were built by rule, with the charge +2, +1 or 0. In each charge that it held, it also relaxed any new form among the lowest two that another learned potential found from those forms and 32 or more distortions. That search had two rounds, whose starts and forms are counted together, repeats included. The second had more and other distortions, and handed up to twice as many forms to r²SCAN. HSE06 relaxed the lowest of them and further starts, with the charge +2, +1 or 0. Each charge's lowest state was then solved again, in every functional, with a free spin and a search for lower electronic states. A charge counts only if it stays at the defect. Its periodic images are removed by this study's own solution of Komsa and Pasquarello's model, with a Gaussian charge and a fitted dipole between layers of calculated permittivity, lined up at the far atoms. As a check, HSE06 relaxed each state again in a cell of twice the area, without that search. A layer's band edges are calculated apart, in the same functional on a k-mesh, and lined up by the potential at its inner atoms. They are the bulk material's, and lack a thin layer's confinement, though a monolayer's are those of the lone sheet. A crystal's have r²SCAN's shift from spin–orbit coupling, which nothing else has, and a glass's lie in the tails of its bands. No energy has vibrations or temperature.", "known_errors": "Against 10 measured levels of dangling bonds at Si and SiC under SiO₂, HSE06 was 0.58 eV off on average (28% of the gap). That failed our check, as it did no better between like cases than predicting no change. On Si its +1/0 levels were on average 0.31 eV too low (28%), and its 0/−1 levels 0.13 eV too high (12%). On SiC those of a C adatom over a second-layer C, which may not be the measured centre, were 2.01 eV too high (62%). On the hollow site, which was tried afterwards, its +1/0 level was 0.43 eV too low (13%), and its 0/−1 level 0.92 eV too high (28%). Against 46 measured levels of main-group defects in bulk crystals, placed in the middle of such stacks' channels, HSE06 gave a value for 43, and was 0.13 eV off on average (7% of the gap). That missed our marks, but beat predicting no change between like cases. Against 24 measured levels of transition metals placed likewise, HSE06 was 0.18 eV off on average (13% of the gap). That passed our check. Against 9 measured levels in insulators, which are less surely assigned, HSE06 gave a value for 7, and was 0.54 eV off on average (8% of the insulator's calculated gap), mostly too low. That missed our marks, but beat predicting no change between like cases. Against 36 measured valence offsets at insulators, HSE06 was 0.73 eV off on average (36% of their size), mostly too low. That missed our marks, but beat predicting no change between like cases. HSE06's isotropic hyperfine couplings were a median of 22% from 9 measured ones. That missed our marks, but beat predicting no change between like cases. A 4×4 k-mesh moved r²SCAN's formation energies of seven defects by up to 0.03 eV (about 1%) in a stack on Si that is 12 Å wide, and a Si vacancy's by 0.18 eV (about 5%) in one of 11 Å. The search for forms had one round unless the method says two, and it can miss a lower one, above all in a glass. After one round, a harder search put some charge over 0.1 eV lower in r²SCAN in 18 of 70 random defects, by 0.55 eV on average (19% of those formation energies) and up to 1.3. After two, a third round did so in 8 of 50 others, by 0.47 eV on average (23% of those formation energies) and up to 1.0. A state with fewer than two unpaired electrons had our DFT code's light search for lower electronic states, and its standard one lowered none of 180 such states. In 139 defects, VASP's r²SCAN levels on the same structures differed by 0.02 eV on average (0.8% of the first layer's HSE06 gap).", "notes": ["In HSE06's charge +2 every held start rebonded, so that the defect left the site at which it was made, or spread into the glass. A level to a charge that stayed includes that rearrangement, which needn't be undone when the carrier returns.", "In r²SCAN charge +1 lies 1.98 eV lower, by its relaxation alone, once the defect has moved to a site nearby, which isn't counted here.", "In charge +1 the atoms ended in different forms in HSE06 and r²SCAN, so part of their difference is one of structure.", "The defect may have further levels in its own layer's wider gap, since a charge whose orbital lies in the bands of GaN can't be kept on it here.", "At a level outside the gap of GaN, one of the two charges would in time give its carrier to those bands. It stays at the defect here, since this thin cell's gap is wider or its own atoms hold it."], "conventions": "Edges, levels and orbitals count from each functional's own valence edge of GaN, where that layer comes nearest to the defect. A formation energy has the Fermi level there, and exchanges atoms with O₂ molecules. Atoms keep their numbers in the clean stack. The near atoms' places count from the defect's centre, with z across the layers. Each is at its periodic image nearest that, so a bond may cross the cell's edge. An IAO charge is an atom's charge in our DFT code's intrinsic atomic orbitals. A distortion includes any shift of whole layers against each other, which so small a cell can exaggerate.", "the_site_in_the_clean_stack_in_HSE06": {"atoms": [{"atom": "O208", "bonds_angstrom": ["Si 1.603", "Si 1.632"], "bond_angles_degrees": [131.0], "iao_charge": -0.9}], "distances_between_its_neighbours_angstrom": [2.94]}, "band_edges_eV": {"HSE06": {"GaN": {"valence": 0.0, "conduction": 3.21}, "amorphous SiO₂": {"valence": -0.94, "conduction": 6.53}}, "HISS": {"GaN": {"valence": 0.0, "conduction": 4.06}, "amorphous SiO₂": {"valence": -1.2, "conduction": 7.34}}, "TASK": {"GaN": {"valence": 0.0, "conduction": 3.11}, "amorphous SiO₂": {"valence": -0.79, "conduction": 7.71}}, "r²SCAN": {"GaN": {"valence": 0.0, "conduction": 2.36}, "amorphous SiO₂": {"valence": -0.66, "conduction": 5.7}}, "G₀W₀ from HSE06, in the bulk crystal, on HSE06's scale, with no like correction to the defect's levels": {"known_error": "G₀W₀'s edges aren't shown to be better than the hybrids'. It has no vertex terms or vibrations, its gap of Si is 1.41 eV, or 26% over the 1.12 measured at room temperature, and a start from r²SCAN made seven crystals' gaps 6 to 15% narrower.", "GaN": {"valence": -0.8, "conduction": 3.11}}}, "lowest held charges as the Fermi level rises through the gap of GaN": {"HSE06": ["+2", "0"], "HISS": ["+2", "0"], "TASK": ["+2", "0"], "r²SCAN": ["+2", "0"]}, "charge_transition_levels": [{"charges": "+2/+1", "eV": {"HSE06": 4.26, "HISS": 4.89, "TASK": 3.9, "r²SCAN": 3.56}, "against GaN": {"over the conduction edge": ["HSE06", "HISS", "TASK", "r²SCAN"]}, "in_HSE06": {"both_charges_can_be_the_lowest": false, "mass_weighted_distortion_angstrom_root_u": 9.0, "note": "The two charges differ in their bonds, so the distortion and any relaxation energy include that rebonding, which may have a barrier.", "from the edges of GaN, eV": {"over_valence": 4.26, "under_conduction": -1.05}, "from the edges of amorphous SiO₂, eV": {"over_valence": 5.2, "under_conduction": 2.27}, "at the fixed atoms of charge +1": {"vertical_level_eV": 0.1}, "eV in a cell of twice the area": 4.34}}, {"charges": "+2/0", "eV": {"HSE06": 2.64, "HISS": 3.13, "TASK": 2.11, "r²SCAN": 2.04}, "against GaN": {"in the gap": ["HSE06", "HISS", "TASK", "r²SCAN"]}, "in_HSE06": {"both_charges_can_be_the_lowest": true, "mass_weighted_distortion_angstrom_root_u": 11.0, "note": "The two charges differ in their bonds, so the distortion and any relaxation energy include that rebonding, which may have a barrier.", "from the edges of GaN, eV": {"over_valence": 2.64, "under_conduction": 0.58}, "from the edges of amorphous SiO₂, eV": {"over_valence": 3.58, "under_conduction": 3.9}, "eV in a cell of twice the area": 2.65}}, {"charges": "+1/0", "eV": {"HSE06": 1.01, "HISS": 1.37, "TASK": 0.32, "r²SCAN": 0.52}, "against GaN": {"in the gap": ["HSE06", "HISS", "TASK", "r²SCAN"]}, "in_HSE06": {"both_charges_can_be_the_lowest": false, "mass_weighted_distortion_angstrom_root_u": 8.5, "that without the shift of the whole GaN against the rest": 7.6, "note": "The two charges differ in their bonds, so the distortion and any relaxation energy include that rebonding, which may have a barrier.", "from the edges of GaN, eV": {"over_valence": 1.01, "under_conduction": 2.2}, "from the edges of amorphous SiO₂, eV": {"over_valence": 1.95, "under_conduction": 5.52}, "at the fixed atoms of charge +1": {"vertical_level_eV": 3.22, "relaxation_energy_eV": 2.21}, "at the fixed atoms of charge 0": {"vertical_level_eV": -0.08, "relaxation_energy_eV": 1.09}, "eV in a cell of twice the area": 0.96}}], "charge_states": [{"charge": "+2", "formation_energy_eV": {"HSE06": -0.19, "HISS": -0.78, "r²SCAN": 1.2}, "in_HSE06": {"net_spin_moment_mu_B": 0, "atoms": [{"atom": "Si189", "bonds_angstrom": {"O252": 1.599, "O239": 1.601, "O227": 1.662, "N160": 1.75}, "bond_angles_degrees": [102.3, 103.7, 107.4, 110.9, 114.8, 116.8], "iao_charge": 1.74, "iao_charge_in_the_clean_stack": 1.73}, {"atom": "Si183", "bonds_angstrom": {"O200": 1.587, "O212": 1.597, "O239": 1.666, "N148": 1.817}, "bond_angles_degrees": [102.3, 104.5, 108.0, 109.7, 113.3, 118.8], "iao_charge": 1.73, "iao_charge_in_the_clean_stack": 1.72}, {"atom": "Ga157", "bonds_angstrom": {"N144": 1.857, "N140": 1.859, "N158": 1.899}, "bond_angles_degrees": [114.1, 115.6, 119.6], "iao_charge": 1.0, "iao_charge_in_the_clean_stack": 0.97}, {"atom": "O239", "bonds_angstrom": {"Si189": 1.601, "Si183": 1.666}, "bond_angles_degrees": [130.5], "iao_charge": -0.89, "iao_charge_in_the_clean_stack": -0.86}, {"atom": "Ga159", "bonds_angstrom": {"N142": 1.86, "N136": 1.865, "N160": 1.906}, "bond_angles_degrees": [111.1, 111.9, 121.0], "iao_charge": 0.95, "iao_charge_in_the_clean_stack": 0.97}, {"atom": "O227", "bonds_angstrom": {"Si189": 1.662, "Si167": 1.706}, "bond_angles_degrees": [131.5], "iao_charge": -0.86, "iao_charge_in_the_clean_stack": -0.87}], "distances_across_the_defect_angstrom": {"Si189–Si183": 2.97}, "new_bonds_angstrom": {"Si183–O239": 1.67, "Si189–O227": 1.66}, "broken_bonds_angstrom": {"Ga157–O239": 3.44, "Ga159–O227": 2.42}, "largest_move_of_a_host_atom_angstrom": {"within 5 Å": 2.0, "beyond": 0.31}, "included_correction_for_periodic_images_eV": 0.5, "near_atoms_angstrom": {"O239": [-0.17, 0.57, -0.24], "Si189": [-1.34, -0.48, -0.57], "Si183": [1.48, 0.45, -0.44], "O212": [1.93, -0.36, 0.85], "O227": [-1.01, -2.05, -0.13], "N160": [-1.3, -0.52, -2.32], "N148": [1.84, -0.41, -2.0], "O252": [-2.8, -0.12, -0.04], "O200": [2.05, 1.92, -0.66], "Ga143": [0.35, 0.2, -3.16], "Si185": [2.11, -0.1, 2.46], "O211": [-1.08, -1.83, 2.55], "Si167": [-1.17, -2.86, 1.35], "O228": [0.79, -0.33, 3.34], "Ga159": [-1.27, -2.41, -2.51], "Ga147": [1.93, -2.37, -2.18], "N144": [0.35, 2.15, -3.17], "O201": [2.51, 1.46, 2.58], "Ga157": [-1.26, 2.86, -2.56], "N142": [0.35, -3.02, -3.19], "N140": [-2.86, 2.17, -3.19], "N136": [-2.89, -3.05, -3.19], "N158": [-1.27, 4.74, -2.29]}}, "change of HSE06's formation energy in a cell of twice the area, eV": -0.05}, {"charge": "+1", "formation_energy_eV": {"HSE06": 4.07, "HISS": 4.11, "r²SCAN": 4.76}, "in_HSE06": {"net_spin_moment_mu_B": 1, "atoms": [{"atom": "Si189", "bonds_angstrom": {"O252": 1.643, "O239": 1.644, "N160": 1.756, "O227": 1.897}, "bond_angles_degrees": [88.9, 90.6, 103.5, 103.7, 110.5, 156.0], "iao_charge": 1.5, "iao_charge_in_the_clean_stack": 1.73}, {"atom": "Si183", "bonds_angstrom": {"O200": 1.585, "O212": 1.599, "N148": 1.785}, "bond_angles_degrees": [106.1, 115.8, 121.3], "iao_charge": 1.46, "iao_charge_in_the_clean_stack": 1.72}], "distances_across_the_defect_angstrom": {"Si189–Si183": 2.76}, "new_bonds_angstrom": {"Si189–O227": 1.9}, "largest_move_of_a_host_atom_angstrom": {"within 5 Å": 0.89, "beyond": 0.49}, "hirshfeld_spins": {"Si183": 0.29, "Si189": 0.2, "O239": 0.15, "O212": 0.06}, "hyperfine_couplings_MHz": [{"atom": "Si183", "isotope": "Si-29", "isotropic": -373.4, "principal_values": [-437.6, -341.7, -340.9]}, {"atom": "Si189", "isotope": "Si-29", "isotropic": -142.1, "principal_values": [-174.7, -126.8, -124.8]}, {"atom": "O239", "isotope": "O-17", "isotropic": -88.6, "principal_values": [-140.1, -63.5, -62.2]}, {"atom": "O227", "isotope": "O-17", "isotropic": -62.7, "principal_values": [-79.4, -54.7, -54.1]}], "localised_orbitals": [{"eV": 0.6, "spin": "up", "filling": 1.0, "share_on_the_near_atoms": 0.89, "largest_shares": {"Si183": 0.25, "Si189": 0.17, "O239": 0.16, "O212": 0.07}}, {"eV": 2.85, "spin": "down", "filling": 0.0, "share_on_the_near_atoms": 0.82, "largest_shares": {"Si183": 0.23, "Si189": 0.18, "O239": 0.13, "O227": 0.06}}], "included_correction_for_periodic_images_eV": 0.16, "near_atoms_angstrom": {"Si189": [-1.32, -0.08, -0.68], "Si183": [1.4, 0.33, -0.55], "O212": [1.64, -0.35, 0.87], "O239": [-1.13, 1.55, -0.66], "O227": [-0.92, -1.88, -0.23], "O200": [1.91, 1.83, -0.69], "N160": [-1.28, -0.48, -2.39], "N148": [1.87, -0.49, -2.06], "O252": [-2.84, -0.3, -0.08], "Si185": [2.01, -0.05, 2.45], "Si167": [-1.13, -2.72, 1.23], "O211": [-1.05, -1.74, 2.48], "Ga143": [0.36, 0.19, -3.22], "O228": [0.75, -0.21, 3.42], "Ga159": [-1.24, -2.38, -2.3], "Ga147": [1.93, -2.44, -2.21], "O201": [2.51, 1.47, 2.52]}}, "change of HSE06's formation energy in a cell of twice the area, eV": 0.03, "higher_forms_without_the_electronic_search": {"HSE06": [{"eV_higher": 0.03, "net_spin_moment_mu_B": 1}]}}, {"charge": "0", "formation_energy_eV": {"HSE06": 5.08, "HISS": 5.48, "r²SCAN": 5.28}, "in_HSE06": {"net_spin_moment_mu_B": 0, "atoms": [{"atom": "Si189", "bonds_angstrom": {"O239": 1.612, "O252": 1.673, "N160": 1.792, "Si183": 2.441}, "bond_angles_degrees": [96.0, 96.5, 100.2, 104.6, 112.6, 145.8], "iao_charge": 1.26, "iao_charge_in_the_clean_stack": 1.73}, {"atom": "Si183", "bonds_angstrom": {"O200": 1.609, "O212": 1.613, "N148": 1.84, "Si189": 2.441}, "bond_angles_degrees": [100.7, 105.2, 108.7, 113.5, 113.6, 114.0], "iao_charge": 1.34, "iao_charge_in_the_clean_stack": 1.72}], "distances_across_the_defect_angstrom": {"Si189–Si183": 2.44}, "new_bonds_angstrom": {"Si183–Si189": 2.44}, "largest_move_of_a_host_atom_angstrom": {"within 5 Å": 0.54, "beyond": 0.16}, "localised_orbitals": [{"eV": 0.3, "spin": "both", "filling": 1.0, "share_on_the_near_atoms": 0.83, "largest_shares": {"Si189": 0.2, "Si183": 0.18, "O239": 0.15, "N160": 0.09}}], "included_correction_for_periodic_images_eV": 0.0, "near_atoms_angstrom": {"Si183": [1.23, 0.34, -0.5], "Si189": [-1.2, 0.39, -0.72], "O212": [1.75, -0.38, 0.85], "O239": [-1.35, 1.99, -0.76], "O252": [-2.65, -0.16, -0.1], "O200": [1.8, 1.84, -0.68], "N160": [-1.25, -0.35, -2.35], "O227": [-1.0, -2.55, -0.34], "N148": [1.84, -0.44, -2.05], "O211": [-0.95, -1.81, 2.33], "Si185": [2.06, -0.12, 2.42], "Ga143": [0.36, 0.24, -3.23], "Ga159": [-1.24, -2.32, -2.15], "Si167": [-1.18, -2.96, 1.21], "O228": [0.82, -0.33, 3.41], "Ga147": [1.91, -2.39, -2.2], "O201": [2.52, 1.42, 2.55]}}, "change of HSE06's formation energy in a cell of twice the area, eV": -0.02}], "to_add_to_HSE06's_formation_energies_eV": {"with O from amorphous SiO₂ that is in equilibrium with the element Si": -4.29}, "agreement_of_the_functionals": {"formation_energies_of_one_sign": "2 of 3"}, "run_times": ["r²SCAN relaxation in our DFT code, 17 runs (268 to 269 atoms): 61 to 712 s each on 16 vCPUs (AMD EPYC, AMD EPYC 9755, Intel Xeon, Intel Xeon 6975P-C).", "search of the defect's forms with the learned potential PET-MAD, 2 runs (268 atoms): 257 to 325 s each on 16 vCPUs (AMD EPYC).", "r²SCAN single point with a search for lower states in our DFT code, 4 runs (268 to 269 atoms): 144 to 547 s each on 16 vCPUs (AMD EPYC).", "r²SCAN rough single points on the proposed forms in our DFT code, 2 runs (268 atoms): 79 to 123 s each on 16 vCPUs (AMD EPYC).", "relaxations with a learned potential, and not DFT, 6 runs (268 atoms): 7 to 13 s each on one shared H100.", "HSE06 relaxation in our DFT code (269 atoms): 459 s on 16 vCPUs (AMD EPYC).", "HSE06 single point with a search for lower states in our DFT code (269 atoms): 43 s on one H200.", "HSE06 relaxation in our DFT code, 8 runs (268 to 537 atoms): 16 to 114 s each on one H100.", "HSE06 single point with a search for lower states in our DFT code, 6 runs (268 atoms): 41 to 79 s each on one H100.", "HISS single point with a search for lower states in our DFT code, 3 runs (268 atoms): 58 s each on one H100.", "HISS single point with a search for lower states in our DFT code (269 atoms): 66 s on one H200.", "TASK single point with a search for lower states in our DFT code, 3 runs (268 atoms): 13 to 16 s each on one H100.", "TASK single point with a search for lower states in our DFT code (269 atoms): 142 s on 16 vCPUs (AMD EPYC).", "r²SCAN relaxation in our DFT code (269 atoms): 12 s on one H100.", "HSE06 relaxation in our DFT code (538 atoms): 42 s on one H200."]}